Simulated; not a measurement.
{"formula": "VSe2", "space_group": "P-3m1", "property": "the elastic constants, and the bulk, shear and Young's moduli", "method": {"name": "small strains, starting from the crystal as relaxed in optB88-vdW", "program": "VASP 6.6.1", "run_in": "optB88-vdW", "as_run": ["VASP strained the relaxed crystal, in optB88-vdW."], "by_quantity": ["bulk modulus: optB88-vdW, Hill's mean"], "in_general": "The cell is strained slightly along each independent direction, its atoms are relaxed, and the elastic constants are read from the stresses, in the ground state's own method and magnetic order. The moduli are Hill's means for a dense polycrystal at 0 K. They say how a perfect crystal gives at first, and nothing of when it yields or breaks. Our DFT code, VASP or ABINIT gives the forces and stresses, and our own scripts fit the constants to them. Outside our DFT code they also relax the atoms, and they correct VASP's stress for its cutoff.", "caveats": ["The ground state's runs didn't search the filling of the open d or f shell, so a state of lower energy, perhaps with a gap, may have been missed."]}, "notes": ["VASP strained the relaxed crystal, in optB88-vdW."], "caution": "Some of these results are doubtful; see the notes after them.", "values": {"bulk_modulus_in_GPa": 38, "shear_modulus_in_GPa": 25, "Young's_modulus_in_GPa": 61}, "structure": {"cell": {"a": 3.374, "c": 6.213}, "sites": [["V", "1a", 0, 0, 0], ["Se", "2d", "1/3", "2/3", 0.2521]], "relaxed_in": "optB88-vdW", "starting_structure": "a calculated one from the Materials Project"}, "notes_on_the_results": {"notes": ["Elastic constants in GPa (atoms relaxed under strains of about 2%, x along a and y in the plane of a and b): C₁₁ = 114, C₁₂ = 17.0, C₁₃ = 18.6, C₃₃ = 40.3, C₄₄ = 13.8, C₁₄ = −5.4.", "A polycrystal, by Hill's mean: bulk modulus 37.6 GPa, shear modulus 24.8 GPa, Young's modulus 60.9 GPa, Poisson's ratio 0.23. The crystal is so anisotropic that the mean is only a rough guide, since Reuss's and Voigt's bounds put the shear modulus between 20.1 and 29.4 GPa."]}, "run_times": {"this_calculation": ["The learned potential PET-OMat, finite-difference Hessian to precondition DFT's relaxation, 5 runs (3 atoms): 8 to 9 s each on 4 vCPUs (Intel Xeon), summing to 44 s.", "VASP, optB88-vdW relaxation in a fixed cell for the elastic constants, 5 runs (3 atoms, 5,808 k-points, spin-polarised): from 3.1 min (1 step) to 28 min (3 steps) on 16 vCPUs, summing to 1.7 h.", "Together these used 27 vCPU-hours."]}}